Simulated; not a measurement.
{"formula": "Y2Mg3Ga2", "space_group": "C2/m", "property": "Bader charges", "method": {"name": "r²SCAN, with Bader's analysis of the density", "program": "our DFT code", "known_error": "In our tests on over 100 crystals, our DFT code's and VASP's mean charges of an element differed by 0.01 e in the median, and by about 0.3 e at most, in perchlorates, where our DFT code's match a calculation with all the electrons."}, "notes": ["Sites are numbered by element in the order of the structure's list, and are given only where an element's atoms differ by 0.05 e or more.", "A Bader charge is not an oxidation state: in a salt it's usually smaller, and in an alloy it also counts how the atoms share the space.", "Our own script averages the atoms' charges, and gives any maximum of the density on a bond between two like atoms of a non-metal or metalloid to those atoms.", "Electrons between the atoms, as in an electride, count as an atom's unless the density has a maximum there."], "values": {"mean_charges_e": {"Y": 1.48, "Mg": 0.66, "Ga": -2.47}, "charges_of_unlike_sites_e": {"Mg1": 0.74, "Mg2": 0.62}, "mean_basin_volumes_Å3": {"Y": 18.9, "Mg": 16.7, "Ga": 37.8}}, "structure": {"cell": {"a": 10.743, "b": 4.322, "c": 7.099, "beta": 97.31}, "sites": [["Y", "4i", 0.3733, 0, 0.644], ["Mg", "2a", 0, 0, 0], ["Mg", "4i", 0.3192, 0, 0.1417], ["Ga", "4i", 0.0875, 0, 0.6388]], "relaxed_in": "r²SCAN", "starting_structure": "a calculated one from the Alexandria database"}, "ground_state": {"method": "r²SCAN", "program": "our DFT code", "energy_above_hull_meV_per_atom": 88, "magnetic_order": "none"}, "run_times": {"this_property": ["Our DFT code, r²SCAN single point with Bader charges (7 atoms, 576 k-points): 6 s on 16 vCPUs (AMD EPYC)."]}}